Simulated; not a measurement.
{"material": "VSi₂ on CdZnTe₂(110)", "family": "semiconductors under one contact", "design": {"semiconductor": "CdZnTe2", "face": "(110)", "contact": "VSi2"}, "name": "VSi₂ on CdZnTe₂(110)", "semiconductor": "CdZnTe2", "semiconductor_face": "(110)", "contact": "VSi2", "contact_structure": "CrSi₂ type", "contact_space_group": "P6_222", "spin": "none, so any magnetic order is left out", "terminating_element": null, "segregated_element": null, "method": "Periodic cells of alternating semiconductor and contact, each with two interfaces and its own orientation of the contact, which takes the strain. The learned potential PET-MAD chose each cell's endings and arrangement. Our DFT code then relaxed all but the semiconductor's middle in r²SCAN (PAW, 480 eV). A barrier joins r²SCAN's Fermi level to the bulk's HSE06 band edges through the electrostatic potential in that middle, with spin–orbit coupling in the valence edge. It and the interface energy are means of the cell's two interfaces. The interface energy is against the bulk semiconductor and the strained contact, whose strain energy is the learned potential's, at the chemical potentials given, which are in the middle of any range that is left free, and against the pure element for any added atoms. That with no reservoir has each cell at the potentials that favour it least, of those that the two crystals allow with the difference between the two mixed elements held as given. A relaxation has settled once its forces are under 0.12 eV/Å and the next step promises under 0.03 eV, or once they are under 0.35 eV/Å and two steps have gained under 0.03 eV.", "check_against_measurements": {"summary": "The calculated electron barriers were compared with 84 published values, for cleanly laid metals and a few silicides on 16 semiconductors, and their difference between two semiconductors under one contact was 0.42 eV off (root mean square), or 0.38 eV without two partly finished cases. Diamond, SiC, GaN and ZnO were then set aside, as their barriers had been 0.6 to 1.2 eV off in separate checks of changing the contact, and on the other eleven it was 0.30 eV off, against 0.58 eV for predicting none, with barriers that were 0.16 eV too low on average, and nearly 0.4 eV on ZnS, ZnTe and CdTe. The difference between two contacts on one III–V crystal was worse than predicting none, and so was that between two nitrides or other such compounds on Si or Ge. On Ge, counting a later comparison, six of the seven contacts that were calculated under 0.35 eV measure 0.49 to 0.60. The ordered alloys, InAs, GaSb, AlSb, AlP, BP, BAs, BeTe, CdSe, the polar faces of CdS, compound contacts on any of these but Si and Ge, hole barriers, interface energies and the effect of changing the face are unchecked.", "properties": {"electron barrier": {"bar": "missed, with an error in a change of 0.42 eV, against a bar of 0.40 and 1.50 for predicting no change, once two partly finished cases are counted", "least_change_taken_as_resolved": "0.45 eV"}}, "failed": {"a barrier's change between two contacts on one III–V crystal": "an error in a change of 0.22 eV, against a bar of 0.40 and 0.17 for predicting no change", "a barrier's change between two nitrides or other such compounds on Si or Ge": "an error in a change of 0.36 eV, against a bar of 0.40 and 0.26 for predicting no change"}}, "notes": ["every interface is clean and at 0 K; the search lets the outer 3 to 4 Å of each crystal mix, which for a reactive metal can take up most or all of the contact, as that may be only 11 Å thick", "the search is short and can miss the lowest arrangement, and the barriers have no image lowering or band bending", "the k-mesh is shifted to leave out the zone's centre, so states at a band's very edge aren't sampled; a negative barrier means that the Fermi level lies in the band, and its size is rough", "VASP supplied the band edges' small steps from the k-mesh to the true extrema, and the spin–orbit shift", "the two mixed elements' chemical potentials differ as the energies of formation of CdTe and ZnTe do, or as nearly as the contact allows", "CdZnTe₂ is an ordered crystal, which stands for the alloy with equal parts", "a parent compound's calculated gap is 0.2 to 0.4 eV too narrow, so this crystal's is probably narrower than the real alloy's"], "caution": "Some of these results are doubtful; see the notes after them.", "electron_barrier_eV": 0.47, "hole_barrier_eV": 1.01, "hse06_band_gap_eV": 1.48, "interface_energy_J_per_m2": 1.57, "interface_energy_with_no_reservoir_J_per_m2": 1.93, "values_are": "means over the cells", "cells_without_a_result": 0, "barrier_standard_error_eV": 0.16, "barrier_standard_error_is": "from the difference between a cell's two interfaces", "chemical_potentials_against_the_elements_eV": {"Cd": -0.56, "Zn": -0.56, "Te": -0.56, "V": -0.7, "Si": -0.35}, "cells": [{"contact_face": "(10-10)", "contact_strains_percent": [0.8, -1.4], "area_angstrom2": 57.0, "formula": "Cd12Si40Te26V22Zn13", "electron_barrier_eV": 0.43, "hole_barrier_eV": 1.05, "interface_energy_J_per_m2": 1.52, "rough_electron_barriers_at_the_semiconductors_upper_and_lower_faces_from_the_field_in_its_middle_eV": [0.71, 0.14], "k_mesh": [4, 4, 1], "largest_force_eV_per_angstrom": 0.081, "relaxation_settled": true, "thickest_mixed_layer_angstrom": 0.0, "contact_atoms": 62, "contact_atoms_over_3.6_angstrom_from_the_semiconductors": 39, "structure_from_the_learned_potential": {"lattice_angstrom": [[4.468, 6.376, 0.0], [-4.468, 6.376, 0.0], [-0.038, 2.165, 42.475]], "species": ["Si", "Si", "Si", "Si", "V", "V", "Si", "Si", "Si", "Si", "Si", "Si", "V", "V", "V", "V", "Si", "Si", "Zn", "Zn", "Te", "Te", "Te", "Te", "Cd", "Cd", "Zn", "Te", "Zn", "Te", "Te", "Cd", "Te", "Cd", "Zn", "Te", "Zn", "Te", "Te", "Cd", "Te", "Cd", "Zn", "Te", "Zn", "Te", "Te", "Cd", "Te", "Cd", "Zn", "Te", "Zn", "Te", "Te", "Cd", "Te", "Cd", "Zn", "Te", "Te", "Zn", "Cd", "Cd", "Te", "Te", "Te", "Te", "Zn", "Si", "Si", "V", "V", "V", "V", "Si", "Si", "Si", "Si", "Si", "Si", "V", "V", "Si", "Si", "Si", "Si", "Si", "Si", "V", "V", "V", "V", "Si", "Si", "Si", "Si", "Si", "Si", "V", "V", "Si", "Si", "Si", "Si", "Si", "Si", "V", "V", "V", "V", "Si", "Si"], "cartesian_positions_angstrom": [[-2.102, 6.078, -16.817], [2.365, 6.079, -16.817], [0.096, 1.826, -16.816], [0.096, 8.202, -16.816], [1.23, 10.329, -16.175], [1.231, 3.953, -16.174], [-2.079, 8.216, -15.553], [2.388, 8.216, -15.553], [0.064, 12.461, -15.498], [0.064, 6.084, -15.499], [-0.998, 3.971, -14.874], [-0.998, 10.347, -14.874], [-2.18, 6.1, -14.282], [2.288, 6.1, -14.282], [0.129, 1.825, -14.227], [0.129, 8.201, -14.227], [1.243, 10.34, -13.648], [1.244, 3.963, -13.648], [0.024, 5.862, -12.702], [0.028, 12.241, -12.7], [2.469, 8.065, -12.407], [-1.999, 8.065, -12.408], [0.003, 11.349, -10.092], [0.006, 4.972, -10.092], [2.238, 3.285, -9.882], [-2.23, 3.286, -9.884], [-4.471, 6.362, -7.806], [-2.237, 7.819, -7.815], [-0.003, 6.362, -7.806], [2.231, 7.82, -7.817], [0.0, 11.288, -5.585], [2.234, 3.188, -5.585], [0.0, 4.912, -5.585], [2.234, 9.564, -5.585], [-4.468, 6.376, -3.351], [-2.234, 7.841, -3.351], [0.0, 6.376, -3.351], [2.234, 7.841, -3.351], [0.0, 11.288, -1.117], [2.234, 3.188, -1.117], [0.0, 4.912, -1.117], [2.234, 9.564, -1.117], [-4.468, 6.376, 1.117], [-2.234, 7.841, 1.117], [0.0, 6.376, 1.117], [2.234, 7.841, 1.117], [0.0, 11.288, 3.351], [2.234, 3.188, 3.351], [0.0, 4.912, 3.351], [2.234, 9.564, 3.351], [-4.468, 6.376, 5.585], [-2.234, 7.841, 5.585], [0.0, 6.376, 5.585], [2.234, 7.841, 5.585], [0.002, 11.307, 7.815], [2.253, 3.19, 7.808], [0.001, 4.902, 7.822], [2.222, 9.568, 7.803], [-0.006, 6.409, 10.027], [2.226, 7.828, 10.031], [-2.226, 7.847, 10.05], [0.008, 12.725, 10.077], [-2.349, 3.428, 11.983], [2.359, 3.421, 12.045], [0.004, 4.92, 12.312], [0.011, 11.543, 12.397], [2.379, 8.46, 14.685], [-2.021, 8.444, 14.719], [-0.043, 4.278, 15.009], [-3.383, 5.976, 15.904], [1.234, 6.132, 15.936], [0.111, 1.851, 16.508], [0.102, 8.226, 16.539], [2.238, 3.982, 16.589], [-2.206, 3.971, 16.606], [-1.046, 6.108, 17.146], [3.415, 6.119, 17.199], [0.033, 10.381, 17.719], [0.023, 3.988, 17.802], [-2.121, 8.228, 17.844], [2.348, 8.235, 17.855], [-3.272, 6.118, 18.489], [1.191, 6.121, 18.489], [0.055, 8.256, 19.108], [0.06, 1.866, 19.113], [2.339, 3.992, 19.113], [-2.141, 3.994, 19.124], [-1.037, 6.12, 19.722], [3.429, 6.117, 19.731], [0.078, 3.988, 20.437], [0.076, 10.368, 20.432], [2.312, 8.245, 20.443], [-2.155, 8.246, 20.441], [1.192, 6.117, 21.119], [-3.273, 6.117, 21.115], [-2.183, 3.991, 21.752], [2.285, 3.993, 21.749], [0.101, 1.866, 21.755], [0.101, 8.243, 21.751], [-1.042, 6.118, 22.391], [3.425, 6.118, 22.393], [2.283, 8.246, 23.023], [-2.184, 8.246, 23.023], [0.105, 3.992, 23.022], [0.104, 10.369, 23.02], [-3.276, 6.12, 23.658], [1.192, 6.12, 23.66], [-2.154, 3.992, 24.338], [2.314, 3.992, 24.338], [0.074, 8.247, 24.342], [0.074, 1.87, 24.342], [-1.039, 6.121, 25.053], [3.429, 6.121, 25.052]]}, "structure_relaxed_in_r2scan": {"lattice_angstrom": [[4.468, 6.376, 0.0], [-4.468, 6.376, 0.0], [-0.049, 2.17, 42.481]], "species": ["Si", "Si", "Si", "Si", "V", "V", "Si", "Si", "Si", "Si", "Si", "Si", "V", "V", "V", "V", "Si", "Si", "Zn", "Zn", "Te", "Te", "Te", "Te", "Cd", "Cd", "Zn", "Te", "Zn", "Te", "Te", "Cd", "Te", "Cd", "Zn", "Te", "Zn", "Te", "Te", "Cd", "Te", "Cd", "Zn", "Te", "Zn", "Te", "Te", "Cd", "Te", "Cd", "Zn", "Te", "Zn", "Te", "Te", "Cd", "Te", "Cd", "Zn", "Te", "Te", "Zn", "Cd", "Cd", "Te", "Te", "Te", "Te", "Zn", "Si", "Si", "V", "V", "V", "V", "Si", "Si", "Si", "Si", "Si", "Si", "V", "V", "Si", "Si", "Si", "Si", "Si", "Si", "V", "V", "V", "V", "Si", "Si", "Si", "Si", "Si", "Si", "V", "V", "Si", "Si", "Si", "Si", "Si", "Si", "V", "V", "V", "V", "Si", "Si"], "cartesian_positions_angstrom": [[-2.096, 6.086, -16.81], [2.372, 6.086, -16.809], [0.125, 1.826, -16.8], [0.126, 8.203, -16.8], [1.252, 10.33, -16.166], [1.251, 3.953, -16.167], [-2.046, 8.218, -15.552], [2.421, 8.218, -15.552], [0.076, 12.46, -15.494], [0.075, 6.083, -15.494], [-0.984, 3.977, -14.862], [-0.983, 10.354, -14.861], [-2.169, 6.129, -14.275], [2.298, 6.128, -14.276], [0.154, 1.809, -14.231], [0.153, 8.184, -14.23], [1.249, 10.345, -13.663], [1.249, 3.968, -13.664], [-0.03, 5.8, -12.704], [-0.029, 12.178, -12.703], [2.443, 8.094, -12.405], [-2.027, 8.095, -12.405], [-0.012, 11.353, -10.086], [-0.012, 4.976, -10.086], [2.22, 3.285, -9.91], [-2.248, 3.285, -9.91], [-4.479, 6.363, -7.815], [-2.244, 7.826, -7.809], [-0.011, 6.363, -7.815], [2.224, 7.826, -7.809], [0.0, 11.288, -5.585], [2.234, 3.188, -5.585], [0.0, 4.912, -5.585], [2.234, 9.564, -5.585], [-4.468, 6.376, -3.351], [-2.234, 7.841, -3.351], [0.0, 6.376, -3.351], [2.234, 7.841, -3.351], [0.0, 11.288, -1.117], [2.234, 3.188, -1.117], [0.0, 4.912, -1.117], [2.234, 9.564, -1.117], [-4.468, 6.376, 1.117], [-2.234, 7.841, 1.117], [0.0, 6.376, 1.117], [2.234, 7.841, 1.117], [0.0, 11.288, 3.351], [2.234, 3.188, 3.351], [0.0, 4.912, 3.351], [2.234, 9.564, 3.351], [-4.468, 6.376, 5.585], [-2.234, 7.841, 5.585], [0.0, 6.376, 5.585], [2.234, 7.841, 5.585], [-0.005, 11.303, 7.809], [2.242, 3.184, 7.828], [-0.006, 4.902, 7.813], [2.216, 9.562, 7.824], [-0.016, 6.401, 10.031], [2.217, 7.818, 10.033], [-2.244, 7.832, 10.048], [-0.006, 12.692, 10.099], [-2.392, 3.401, 12.012], [2.306, 3.394, 12.068], [-0.044, 4.918, 12.298], [-0.032, 11.52, 12.414], [2.412, 8.425, 14.693], [-2.037, 8.407, 14.716], [-0.081, 4.306, 14.982], [-3.431, 5.935, 15.901], [1.215, 6.118, 15.946], [0.138, 1.88, 16.522], [0.123, 8.259, 16.548], [2.263, 3.952, 16.566], [-2.22, 3.942, 16.576], [-1.055, 6.098, 17.137], [3.41, 6.122, 17.191], [0.038, 10.399, 17.724], [0.022, 4.004, 17.774], [-2.086, 8.227, 17.841], [2.384, 8.242, 17.857], [-3.261, 6.14, 18.48], [1.196, 6.129, 18.472], [0.078, 8.265, 19.092], [0.085, 1.887, 19.101], [2.334, 3.99, 19.1], [-2.144, 4.0, 19.111], [-1.028, 6.122, 19.721], [3.438, 6.124, 19.73], [0.08, 3.994, 20.434], [0.082, 10.377, 20.424], [2.326, 8.256, 20.433], [-2.141, 8.255, 20.431], [1.2, 6.127, 21.109], [-3.262, 6.127, 21.114], [-2.17, 4.0, 21.752], [2.297, 4.0, 21.748], [0.108, 1.877, 21.755], [0.108, 8.257, 21.751], [-1.033, 6.126, 22.394], [3.434, 6.126, 22.396], [2.297, 8.256, 23.03], [-2.17, 8.257, 23.029], [0.109, 3.995, 23.026], [0.107, 10.374, 23.025], [-3.266, 6.127, 23.669], [1.201, 6.128, 23.668], [-2.143, 4.001, 24.348], [2.327, 4.002, 24.347], [0.077, 8.257, 24.353], [0.078, 1.879, 24.354], [-1.032, 6.128, 25.051], [3.435, 6.128, 25.051]]}}, {"contact_face": "(10-10)", "contact_strains_percent": [0.1, -0.7], "area_angstrom2": 85.5, "formula": "Cd18Si59Te41V33Zn19", "electron_barrier_eV": 0.51, "hole_barrier_eV": 0.96, "interface_energy_J_per_m2": 1.62, "rough_electron_barriers_at_the_semiconductors_upper_and_lower_faces_from_the_field_in_its_middle_eV": [0.67, 0.36], "k_mesh": [4, 2, 1], "largest_force_eV_per_angstrom": 0.099, "relaxation_settled": true, "thickest_mixed_layer_angstrom": 0.0, "contact_atoms": 92, "contact_atoms_over_3.6_angstrom_from_the_semiconductors": 58, "structure_from_the_learned_potential": {"lattice_angstrom": [[4.468, 6.376, 0.0], [-8.936, 6.376, 0.0], [5.857, 0.023, 43.075]], "species": ["Si", "Si", "Si", "Si", "Si", "Si", "V", "V", "V", "Si", "Si", "Si", "Si", "Si", "Si", "Si", "Si", "Si", "V", "V", "V", "V", "V", "V", "Si", "Si", "Si", "Zn", "Zn", "Te", "Te", "Te", "Te", "Te", "Te", "Te", "Cd", "Cd", "Cd", "Zn", "Te", "Zn", "Te", "Zn", "Te", "Te", "Cd", "Te", "Cd", "Te", "Cd", "Zn", "Te", "Zn", "Te", "Zn", "Te", "Te", "Cd", "Te", "Cd", "Te", "Cd", "Zn", "Te", "Zn", "Te", "Zn", "Te", "Te", "Cd", "Te", "Cd", "Te", "Cd", "Zn", "Te", "Zn", "Te", "Zn", "Te", "Te", "Cd", "Te", "Cd", "Te", "Cd", "Zn", "Te", "Te", "Te", "Zn", "Zn", "Cd", "Te", "Cd", "Cd", "Te", "Te", "Te", "Te", "Zn", "Te", "Te", "Zn", "Si", "Si", "V", "V", "V", "V", "V", "V", "Si", "Si", "Si", "Si", "Si", "Si", "Si", "Si", "Si", "V", "V", "V", "Si", "Si", "Si", "Si", "Si", "Si", "Si", "Si", "Si", "V", "V", "V", "V", "V", "V", "Si", "Si", "Si", "Si", "Si", "Si", "Si", "Si", "Si", "V", "V", "V", "Si", "Si", "Si", "Si", "Si", "Si", "Si", "Si", "Si", "V", "V", "V", "V", "V", "V", "Si", "Si", "Si"], "cartesian_positions_angstrom": [[0.626, 8.0, -17.236], [3.342, 6.638, -17.218], [-2.633, 4.522, -17.207], [2.133, 3.758, -17.194], [-5.329, 5.866, -17.179], [-4.108, 8.78, -17.173], [-0.246, 4.137, -16.606], [-1.737, 8.384, -16.56], [-7.703, 6.263, -16.542], [-1.853, 2.35, -15.977], [-3.342, 6.583, -15.906], [1.361, 5.942, -15.91], [-6.092, 8.069, -15.892], [-4.858, 10.875, -15.809], [-4.577, 3.775, -15.814], [-2.486, 10.503, -15.474], [0.465, 2.058, -15.336], [-0.953, 6.208, -15.332], [0.643, 8.027, -14.713], [-2.56, 4.457, -14.65], [3.306, 6.688, -14.63], [2.07, 3.803, -14.616], [-5.383, 5.952, -14.582], [-4.077, 8.686, -14.563], [-0.259, 4.131, -14.033], [-1.621, 8.212, -14.009], [-7.79, 6.463, -13.986], [1.258, 5.844, -13.044], [-5.106, 11.262, -12.852], [-3.257, 6.35, -12.851], [-2.266, 10.454, -12.776], [-2.115, 2.244, -12.77], [-6.18, 8.423, -12.706], [0.112, 5.114, -10.295], [-4.597, 11.402, -10.039], [-4.481, 4.956, -9.938], [-2.149, 3.419, -9.982], [2.168, 3.252, -9.879], [-2.314, 9.905, -9.503], [-4.465, 6.36, -7.764], [-2.218, 7.765, -7.786], [-9.007, 6.428, -7.763], [-6.726, 7.805, -7.812], [0.07, 6.34, -7.887], [2.231, 7.923, -7.884], [-4.468, 4.912, -5.585], [-2.234, 9.564, -5.585], [-4.468, 11.288, -5.585], [2.234, 3.188, -5.585], [0.0, 4.912, -5.585], [-2.234, 3.188, -5.585], [-4.468, 6.376, -3.351], [-2.234, 7.841, -3.351], [-8.936, 6.376, -3.351], [-6.702, 7.841, -3.351], [0.0, 6.376, -3.351], [2.234, 7.841, -3.351], [-4.468, 4.912, -1.117], [-2.234, 9.564, -1.117], [-4.468, 11.288, -1.117], [2.234, 3.188, -1.117], [0.0, 4.912, -1.117], [-2.234, 3.188, -1.117], [-4.468, 6.376, 1.117], [-2.234, 7.841, 1.117], [-8.936, 6.376, 1.117], [-6.702, 7.841, 1.117], [0.0, 6.376, 1.117], [2.234, 7.841, 1.117], [-4.468, 4.912, 3.351], [-2.234, 9.564, 3.351], [-4.468, 11.288, 3.351], [2.234, 3.188, 3.351], [0.0, 4.912, 3.351], [-2.234, 3.188, 3.351], [-4.468, 6.376, 5.585], [-2.234, 7.841, 5.585], [-8.936, 6.376, 5.585], [-6.702, 7.841, 5.585], [0.0, 6.376, 5.585], [2.234, 7.841, 5.585], [-4.444, 4.866, 7.701], [-2.233, 9.572, 7.793], [-4.484, 11.276, 7.852], [2.205, 3.179, 7.826], [-0.003, 4.937, 7.868], [-2.193, 3.156, 7.838], [-4.436, 6.397, 9.814], [-6.724, 7.788, 10.048], [-2.22, 7.846, 10.032], [2.244, 7.827, 10.114], [4.426, 6.333, 10.112], [0.011, 6.373, 10.139], [-2.245, 9.889, 11.916], [-4.407, 5.003, 11.959], [-2.256, 3.291, 12.22], [-6.701, 9.536, 12.205], [0.024, 4.96, 12.43], [-4.544, 11.351, 12.476], [-7.079, 8.374, 14.948], [-2.53, 2.108, 14.963], [0.576, 5.791, 15.007], [-4.075, 6.857, 14.991], [-1.121, 9.938, 14.996], [3.298, 4.746, 15.111], [-1.703, 6.177, 16.111], [-3.424, 10.604, 16.155], [-6.124, 5.972, 16.655], [-3.493, 4.471, 16.656], [-0.215, 8.061, 16.736], [-4.948, 8.757, 16.754], [1.375, 3.896, 16.799], [2.405, 6.569, 16.807], [-8.577, 6.406, 17.251], [-1.045, 4.047, 17.284], [-2.577, 8.4, 17.415], [-6.94, 8.06, 18.018], [-2.69, 2.388, 18.021], [0.475, 5.89, 18.029], [-5.628, 10.938, 18.031], [-4.203, 6.667, 18.037], [-0.947, 10.15, 18.045], [-1.85, 6.282, 18.68], [-3.307, 10.531, 18.686], [-0.346, 2.033, 18.7], [-6.193, 5.962, 19.285], [-3.427, 4.482, 19.292], [1.283, 3.839, 19.314], [-0.224, 8.073, 19.316], [-4.933, 8.74, 19.315], [2.497, 6.609, 19.323], [-2.578, 8.406, 19.947], [-8.539, 6.281, 19.902], [-1.083, 4.157, 19.909], [-4.204, 6.633, 20.632], [-5.681, 10.89, 20.654], [-2.708, 2.39, 20.638], [-6.927, 8.052, 20.632], [0.516, 5.93, 20.657], [-0.956, 10.182, 20.633], [-1.842, 6.282, 21.322], [-3.32, 10.536, 21.314], [-0.349, 2.032, 21.312], [-4.947, 8.794, 21.948], [2.499, 6.669, 21.956], [-3.458, 4.538, 21.949], [-6.173, 5.9, 21.945], [1.271, 3.776, 21.954], [-0.214, 8.025, 21.961], [-2.582, 8.407, 22.593], [-8.539, 6.284, 22.59], [-1.096, 4.159, 22.598], [-6.928, 8.077, 23.214], [0.517, 5.954, 23.232], [-0.968, 10.201, 23.224], [-4.189, 6.614, 23.219], [-5.679, 10.867, 23.226], [-2.699, 2.366, 23.235], [-3.322, 10.532, 23.854], [-0.342, 2.022, 23.866], [-1.839, 6.292, 23.872], [-4.942, 8.765, 24.528], [2.492, 6.642, 24.558], [-3.46, 4.515, 24.557], [1.266, 3.802, 24.551], [-0.214, 8.054, 24.564], [-6.174, 5.923, 24.535], [-2.579, 8.414, 25.238], [-8.544, 6.276, 25.224], [-1.096, 4.159, 25.177]]}, "structure_relaxed_in_r2scan": {"lattice_angstrom": [[4.468, 6.376, 0.0], [-8.936, 6.376, 0.0], [5.863, 0.016, 43.091]], "species": ["Si", "Si", "Si", "Si", "Si", "Si", "V", "V", "V", "Si", "Si", "Si", "Si", "Si", "Si", "Si", "Si", "Si", "V", "V", "V", "V", "V", "V", "Si", "Si", "Si", "Zn", "Zn", "Te", "Te", "Te", "Te", "Te", "Te", "Te", "Cd", "Cd", "Cd", "Zn", "Te", "Zn", "Te", "Zn", "Te", "Te", "Cd", "Te", "Cd", "Te", "Cd", "Zn", "Te", "Zn", "Te", "Zn", "Te", "Te", "Cd", "Te", "Cd", "Te", "Cd", "Zn", "Te", "Zn", "Te", "Zn", "Te", "Te", "Cd", "Te", "Cd", "Te", "Cd", "Zn", "Te", "Zn", "Te", "Zn", "Te", "Te", "Cd", "Te", "Cd", "Te", "Cd", "Zn", "Te", "Te", "Te", "Zn", "Zn", "Cd", "Te", "Cd", "Cd", "Te", "Te", "Te", "Te", "Zn", "Te", "Te", "Zn", "Si", "Si", "V", "V", "V", "V", "V", "V", "Si", "Si", "Si", "Si", "Si", "Si", "Si", "Si", "Si", "V", "V", "V", "Si", "Si", "Si", "Si", "Si", "Si", "Si", "Si", "Si", "V", "V", "V", "V", "V", "V", "Si", "Si", "Si", "Si", "Si", "Si", "Si", "Si", "Si", "V", "V", "V", "Si", "Si", "Si", "Si", "Si", "Si", "Si", "Si", "Si", "V", "V", "V", "V", "V", "V", "Si", "Si", "Si"], "cartesian_positions_angstrom": [[0.624, 8.014, -17.228], [3.343, 6.639, -17.209], [-2.631, 4.52, -17.202], [2.132, 3.773, -17.194], [-5.324, 5.881, -17.175], [-4.108, 8.779, -17.18], [-0.245, 4.152, -16.612], [-1.739, 8.39, -16.558], [-7.7, 6.256, -16.547], [-1.843, 2.34, -15.988], [-3.334, 6.578, -15.912], [1.355, 5.951, -15.902], [-6.093, 8.081, -15.903], [-4.851, 10.873, -15.82], [-4.59, 3.799, -15.822], [-2.493, 10.499, -15.469], [0.47, 2.082, -15.329], [-0.956, 6.222, -15.338], [0.668, 8.043, -14.693], [-2.576, 4.454, -14.663], [3.305, 6.696, -14.63], [2.099, 3.827, -14.626], [-5.336, 5.964, -14.591], [-4.106, 8.688, -14.576], [-0.251, 4.167, -14.035], [-1.619, 8.212, -14.007], [-7.794, 6.486, -14.0], [1.268, 5.835, -13.048], [-5.077, 11.319, -12.808], [-3.221, 6.386, -12.846], [-2.283, 10.467, -12.782], [-2.049, 2.266, -12.788], [-6.196, 8.407, -12.736], [0.077, 5.119, -10.293], [-4.605, 11.362, -10.024], [-4.484, 4.938, -9.934], [-2.162, 3.393, -10.015], [2.122, 3.258, -9.893], [-2.31, 9.875, -9.517], [-4.468, 6.346, -7.78], [-2.221, 7.755, -7.775], [-9.016, 6.425, -7.766], [-6.732, 7.802, -7.815], [0.071, 6.32, -7.898], [2.227, 7.914, -7.875], [-4.468, 4.912, -5.585], [-2.234, 9.564, -5.585], [-4.468, 11.288, -5.585], [2.234, 3.188, -5.585], [0.0, 4.912, -5.585], [-2.234, 3.188, -5.585], [-4.468, 6.376, -3.351], [-2.234, 7.841, -3.351], [-8.936, 6.376, -3.351], [-6.702, 7.841, -3.351], [0.0, 6.376, -3.351], [2.234, 7.841, -3.351], [-4.468, 4.912, -1.117], [-2.234, 9.564, -1.117], [-4.468, 11.288, -1.117], [2.234, 3.188, -1.117], [0.0, 4.912, -1.117], [-2.234, 3.188, -1.117], [-4.468, 6.376, 1.117], [-2.234, 7.841, 1.117], [-8.936, 6.376, 1.117], [-6.702, 7.841, 1.117], [0.0, 6.376, 1.117], [2.234, 7.841, 1.117], [-4.468, 4.912, 3.351], [-2.234, 9.564, 3.351], [-4.468, 11.288, 3.351], [2.234, 3.188, 3.351], [0.0, 4.912, 3.351], [-2.234, 3.188, 3.351], [-4.468, 6.376, 5.585], [-2.234, 7.841, 5.585], [-8.936, 6.376, 5.585], [-6.702, 7.841, 5.585], [0.0, 6.376, 5.585], [2.234, 7.841, 5.585], [-4.447, 4.869, 7.694], [-2.234, 9.569, 7.816], [-4.483, 11.274, 7.838], [2.198, 3.182, 7.84], [-0.008, 4.94, 7.859], [-2.199, 3.159, 7.854], [-4.442, 6.398, 9.819], [-6.731, 7.798, 10.049], [-2.227, 7.852, 10.047], [2.244, 7.826, 10.108], [4.426, 6.33, 10.106], [0.006, 6.374, 10.141], [-2.252, 9.873, 11.971], [-4.425, 5.008, 11.954], [-2.28, 3.282, 12.246], [-6.716, 9.546, 12.234], [0.004, 4.969, 12.416], [-4.55, 11.356, 12.459], [-7.084, 8.397, 14.912], [-2.514, 2.082, 14.936], [0.543, 5.791, 14.983], [-4.048, 6.886, 14.979], [-1.136, 9.926, 14.988], [3.34, 4.788, 15.085], [-1.724, 6.199, 16.133], [-3.401, 10.589, 16.174], [-6.086, 5.975, 16.649], [-3.518, 4.468, 16.664], [-0.175, 8.048, 16.742], [-4.976, 8.779, 16.762], [1.393, 3.89, 16.787], [2.393, 6.568, 16.8], [-8.586, 6.377, 17.269], [-1.036, 4.064, 17.29], [-2.574, 8.398, 17.424], [-6.944, 8.032, 17.991], [-2.684, 2.412, 18.005], [0.473, 5.886, 18.014], [-5.628, 10.946, 18.029], [-4.203, 6.682, 18.03], [-0.948, 10.136, 18.036], [-1.854, 6.278, 18.686], [-3.302, 10.532, 18.689], [-0.344, 2.031, 18.698], [-6.18, 5.96, 19.275], [-3.443, 4.484, 19.281], [1.286, 3.834, 19.31], [-0.217, 8.066, 19.305], [-4.939, 8.746, 19.304], [2.49, 6.611, 19.315], [-2.578, 8.407, 19.954], [-8.54, 6.286, 19.901], [-1.085, 4.156, 19.905], [-4.197, 6.633, 20.628], [-5.678, 10.891, 20.649], [-2.701, 2.387, 20.636], [-6.928, 8.054, 20.63], [0.521, 5.927, 20.651], [-0.957, 10.18, 20.629], [-1.835, 6.277, 21.324], [-3.322, 10.537, 21.315], [-0.346, 2.033, 21.322], [-4.945, 8.789, 21.951], [2.501, 6.664, 21.96], [-3.455, 4.534, 21.951], [-6.17, 5.9, 21.944], [1.275, 3.779, 21.96], [-0.212, 8.027, 21.961], [-2.579, 8.408, 22.593], [-8.535, 6.281, 22.597], [-1.09, 4.16, 22.606], [-6.928, 8.075, 23.226], [0.52, 5.954, 23.244], [-0.964, 10.2, 23.232], [-4.186, 6.612, 23.227], [-5.68, 10.864, 23.234], [-2.701, 2.364, 23.238], [-3.322, 10.535, 23.865], [-0.345, 2.027, 23.873], [-1.836, 6.29, 23.878], [-4.933, 8.76, 24.549], [2.503, 6.639, 24.572], [-3.453, 4.514, 24.565], [1.269, 3.8, 24.568], [-0.213, 8.056, 24.582], [-6.172, 5.924, 24.549], [-2.573, 8.411, 25.243], [-8.538, 6.279, 25.236], [-1.089, 4.162, 25.19]]}}], "notes_on_the_results": {"notes": ["in cell 2 the two interfaces together are rich in the semiconductor's anions, as the search could choose among a face's endings and add atoms; a real contact with fewer to draw on could have another barrier", "at electron barriers under 0.16 eV the Fermi level is inside r²SCAN's own conduction band, whose electrons may hold the barrier up", "the search could add or remove atoms at the chemical potentials given, as if from a reservoir, and the interface energy includes what that gained; had the two crystals been their only source, with pure elements left over or the alloy's proportions shifted, the same cells would give 1.93 J/m², or less if those elements reacted in turn"]}, "run_times": ["structure search with the learned potential PET-MAD, 2 runs (113 to 170 atoms): 738 to 1,959 s each on 16 vCPUs (AMD EPYC).", "r²SCAN relaxation in our DFT code, 2 runs (113 to 170 atoms): 97 to 225 s each on 16 vCPUs (AMD EPYC).", "r²SCAN single point in our DFT code (113 atoms): 761 s on 16 vCPUs (AMD EPYC).", "r²SCAN single point in our DFT code (170 atoms): 279 s on 16 vCPUs (AMD EPYC)."]}